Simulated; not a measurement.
{"formula": "Ni(VO)2(PO4)2", "space_group": "P2_1/c", "property": "refractive index and optical absorption", "method": {"name": "r²SCAN+U by independent particles, moved to HSE06's gap, without excitons, local fields, phonons or spin–orbit coupling", "program": "dft", "known_error": "We have no test on magnets, and in our tests on 54 other crystals with direct gaps over 1.2 eV, it missed the refractive index measured below the gap by 3% on average."}, "notes": ["In a magnet one shift for all transitions is crude, and those within an ion's own shell, which colour many such crystals, are missing.", "The onsets share the error of HSE06's gap. In our tests on 44 magnetic insulators of 3d metals, HSE06 missed the measured gap, mostly an edge of absorption, by 0.7 eV on average, and was usually too wide.", "The remaining notes are on the crystal's structure and ground state.", "In our tests on oxides, the gap in r²SCAN with a U missed measured ones by 0.5 eV on average, and was about as often too wide as too narrow.", "r²SCAN+U can choose the wrong magnetic order, or give one to a crystal that really has none."], "values": {"refractive_index_at_long_wavelengths": 1.91, "electronic_permittivity": 3.63, "refractive_index_at_589_nm": 1.95, "refractive_index_at_589_nm_by_polarisation": {"along b": 1.86, "at 16° from a": 1.87, "at 16° from c": 2.11}, "birefringence_at_long_wavelengths": 0.223, "birefringence_at_589_nm": 0.252, "abbe_number": 27, "onset_of_direct_absorption_at_1_per_μm_eV": 3.4, "onset_above_band_gap_eV": 0.03, "onset_of_direct_absorption_at_10_per_μm_eV": 4.74, "direct_absorption_at_589_nm_per_μm": 0, "efficiency_of_an_ideal_solar_cell_0.5_μm_thick_by_direct_absorption_percent": 1.4}, "structure": {"cell": {"a": 6.331, "b": 7.277, "c": 7.358, "beta": 89.92}, "sites": [["Ni", "2a", 0, 0, 0], ["V", "4e", 0.2568, 0.22, 0.3298], ["P", "4e", 0.2516, 0.6232, 0.127], ["O", "4e", 0.0585, 0.7469, 0.6211], ["O", "4e", 0.2224, 0.0042, 0.794], ["O", "4e", 0.2287, 0.1596, 0.1141], ["O", "4e", 0.2615, 0.5088, 0.9542], ["O", "4e", 0.4454, 0.7458, 0.1467]], "relaxed_in": "r²SCAN+U (U = 2.4 eV on Ni and 1 eV on V)", "starting_structure": "a calculated one from the Materials Project"}, "ground_state": {"method": "r²SCAN+U", "program": "dft", "energy_above_hull_meV_per_atom": 0, "magnetic_order": "antiferromagnetic"}, "notes_on_the_results": {"notes": ["Every transition is moved up by 1.61 eV, which makes the least direct gap 3.40 eV, as in HSE06. The band gap in HSE06 is 3.37 eV, and without phonons nothing is absorbed between the two.", "The transition across r²SCAN+U's least direct gap is forbidden or nearly so: its Kane energy 2|p|²/m is under 0.01 eV. No transition at that point up to 3.0 eV higher has a mean Kane energy of 1 eV.", "Some polarisation reaches 1 per μm at 3.40 eV, and at 3.69 eV all of them do, a spread of 0.29 eV. The first polarisation lies at 5° from c and the last at 18° from a, 77° apart. In between, the strongest absorption falls back to 1.8 per μm, at 3.69 eV.", "Up to 10 eV, the mean ε₂, smoothed, has peaks of 2.8 at 5.3 eV and 3.4 at 6.9 eV."]}, "run_times": {"this_property": ["HSE06 single point with band energies (60 atoms, 12 k-points, bands at 8 k-points, spin-polarised): 2.8 min on 32 vCPUs (AMD EPYC).", "r²SCAN+U single point with independent-particle optics, 2 runs (60 atoms, 64 k-points, spin-polarised): 2.9 min (1 k-point for the optics, 140 empty bands) and 2.3 h (216 empty bands) on 16 vCPUs (AMD EPYC).", "Together these used 40 vCPU-hours."]}}